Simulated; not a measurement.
{"formula": "Sr4HfO6", "space_group": "R-3c", "property": "shifts of the vibrations at Γ with pressure", "method": {"name": "harmonic modes at Γ, from force constants by perturbation theory in r²SCAN, in cells with 2% less and more volume, with the shape and atoms relaxed", "program": "The DFT code, with our own scripts for the modes and their slopes", "known_error": "In our tests on 14 insulators without moments, half of 62 measured slopes, all under 10 cm⁻¹ per GPa, were met within 0.4, and nine in ten within 1.1."}, "notes": ["A Grüneisen parameter is −d ln ν/d ln V, and a slope is that times the frequency over the bulk modulus, both at zero pressure and 0 K.", "In our tests, two codes' Grüneisen parameters differed by up to 0.15 for lines above 170 cm⁻¹, and mostly by up to 0.4 for those from 90 to 150, and none under 90 was compared. For a line near 90 cm⁻¹ that pressure softens fast, they were −5.9 and −4.4.", "Polar modes are taken at their transverse frequencies.", "The values leave out spin–orbit coupling.", "The remaining notes are on the crystal's structure and ground state.", "The gap in r²SCAN is typically 20 to 30% too narrow, by our tests."], "values": {"highest_mode_slope_cm-1_per_GPa": 5.0, "highest_mode_gruneisen_parameter": 0.76, "least_gruneisen_parameter_of_modes_from_50_cm-1": 0.6, "modes": [{"frequency_cm-1": 70, "symmetry": "Eg", "allowed_in": "Raman", "gruneisen_parameter": 2.2, "slope_cm-1_per_GPa": 1.6, "kinetic_energy_and_motion": "Sr 85%, O 15%"}, {"frequency_cm-1": 80, "symmetry": "Eu", "allowed_in": "infrared", "gruneisen_parameter": 2.2, "slope_cm-1_per_GPa": 1.8, "kinetic_energy_and_motion": "Sr 57%, Hf 40%"}, {"frequency_cm-1": 94, "symmetry": "A2u", "allowed_in": "infrared", "gruneisen_parameter": 2.2, "slope_cm-1_per_GPa": 2.2, "kinetic_energy_and_motion": "Sr 67%, Hf 26%"}, {"frequency_cm-1": 101, "symmetry": "Eu", "allowed_in": "infrared", "gruneisen_parameter": 2.2, "slope_cm-1_per_GPa": 2.4, "kinetic_energy_and_motion": "Sr 96%"}, {"frequency_cm-1": 108, "symmetry": "A1g", "allowed_in": "Raman", "gruneisen_parameter": 2.9, "slope_cm-1_per_GPa": 3.2, "kinetic_energy_and_motion": "Sr 99%"}, {"frequency_cm-1": 108, "symmetry": "A2g", "allowed_in": "neither Raman nor infrared", "gruneisen_parameter": 2.4, "slope_cm-1_per_GPa": 2.7, "kinetic_energy_and_motion": "Sr 100%"}, {"frequency_cm-1": 114, "symmetry": "Eg", "allowed_in": "Raman", "gruneisen_parameter": 2.1, "slope_cm-1_per_GPa": 2.5, "kinetic_energy_and_motion": "Sr 99%"}, {"frequency_cm-1": 125, "symmetry": "A1u", "allowed_in": "neither Raman nor infrared", "gruneisen_parameter": 2.0, "slope_cm-1_per_GPa": 2.6, "kinetic_energy_and_motion": "Sr 73%, Hf 20%"}, {"frequency_cm-1": 126, "symmetry": "A2u", "allowed_in": "infrared", "gruneisen_parameter": 2.8, "slope_cm-1_per_GPa": 3.7, "kinetic_energy_and_motion": "Sr 87%"}, {"frequency_cm-1": 126, "symmetry": "Eu", "allowed_in": "infrared", "gruneisen_parameter": 1.2, "slope_cm-1_per_GPa": 1.6, "kinetic_energy_and_motion": "Hf 58%, Sr 28%; shifts HfO₆ groups"}, {"frequency_cm-1": 143, "symmetry": "Eg", "allowed_in": "Raman", "gruneisen_parameter": 2.9, "slope_cm-1_per_GPa": 4.4, "kinetic_energy_and_motion": "Sr 94%"}, {"frequency_cm-1": 156, "symmetry": "Eu", "allowed_in": "infrared", "gruneisen_parameter": 2.9, "slope_cm-1_per_GPa": 4.8, "kinetic_energy_and_motion": "Sr 69%, O 22%"}, {"frequency_cm-1": 157, "symmetry": "A2g", "allowed_in": "neither Raman nor infrared", "gruneisen_parameter": 3.4, "slope_cm-1_per_GPa": 5.6, "kinetic_energy_and_motion": "Sr 56%, O 44%"}, {"frequency_cm-1": 170, "symmetry": "A1u", "allowed_in": "neither Raman nor infrared", "gruneisen_parameter": 1.62, "slope_cm-1_per_GPa": 2.9, "kinetic_energy_and_motion": "Hf 66%, Sr 20%; shifts HfO₆ groups"}, {"frequency_cm-1": 174, "symmetry": "Eu", "allowed_in": "infrared", "gruneisen_parameter": 2.21, "slope_cm-1_per_GPa": 4.0, "kinetic_energy_and_motion": "Sr 70%, O 19%"}, {"frequency_cm-1": 176, "symmetry": "A2g", "allowed_in": "neither Raman nor infrared", "gruneisen_parameter": 1.76, "slope_cm-1_per_GPa": 3.2, "kinetic_energy_and_motion": "O 54%, Sr 46%"}, {"frequency_cm-1": 176, "symmetry": "Eg", "allowed_in": "Raman", "gruneisen_parameter": 1.59, "slope_cm-1_per_GPa": 2.9, "kinetic_energy_and_motion": "Sr 93%"}, {"frequency_cm-1": 181, "symmetry": "A2u", "allowed_in": "infrared", "gruneisen_parameter": 2.13, "slope_cm-1_per_GPa": 4.0, "kinetic_energy_and_motion": "O 86%; bends HfO₆ groups"}, {"frequency_cm-1": 208, "symmetry": "A1g", "allowed_in": "Raman", "gruneisen_parameter": 2.26, "slope_cm-1_per_GPa": 4.9, "kinetic_energy_and_motion": "O 99%; turns HfO₆ groups"}, {"frequency_cm-1": 232, "symmetry": "A2g", "allowed_in": "neither Raman nor infrared", "gruneisen_parameter": 0.88, "slope_cm-1_per_GPa": 2.1, "kinetic_energy_and_motion": "Sr 91%"}, {"frequency_cm-1": 247, "symmetry": "Eg", "allowed_in": "Raman", "gruneisen_parameter": 1.77, "slope_cm-1_per_GPa": 4.6, "kinetic_energy_and_motion": "O 93%; turns HfO₆ groups"}, {"frequency_cm-1": 247, "symmetry": "Eu", "allowed_in": "infrared", "gruneisen_parameter": 0.66, "slope_cm-1_per_GPa": 1.7, "kinetic_energy_and_motion": "O 62%, Hf 28%; bends HfO₆ groups"}, {"frequency_cm-1": 249, "symmetry": "A1u", "allowed_in": "neither Raman nor infrared", "gruneisen_parameter": 1.22, "slope_cm-1_per_GPa": 3.2, "kinetic_energy_and_motion": "O 94%; bends HfO₆ groups"}, {"frequency_cm-1": 253, "symmetry": "Eg", "allowed_in": "Raman", "gruneisen_parameter": 1.72, "slope_cm-1_per_GPa": 4.6, "kinetic_energy_and_motion": "O 81%, Sr 19%; turns HfO₆ groups"}, {"frequency_cm-1": 258, "symmetry": "A2u", "allowed_in": "infrared", "gruneisen_parameter": 1.87, "slope_cm-1_per_GPa": 5.1, "kinetic_energy_and_motion": "Sr 53%, O 45%"}, {"frequency_cm-1": 278, "symmetry": "A2u", "allowed_in": "infrared", "gruneisen_parameter": 0.6, "slope_cm-1_per_GPa": 1.7, "kinetic_energy_and_motion": "O 41%, Hf 36%, Sr 23%; bends HfO₆ groups"}, {"frequency_cm-1": 279, "symmetry": "Eu", "allowed_in": "infrared", "gruneisen_parameter": 1.2, "slope_cm-1_per_GPa": 3.5, "kinetic_energy_and_motion": "O 86%; bends HfO₆ groups"}, {"frequency_cm-1": 318, "symmetry": "Eu", "allowed_in": "infrared", "gruneisen_parameter": 1.32, "slope_cm-1_per_GPa": 4.4, "kinetic_energy_and_motion": "O 89%; bends HfO₆ groups"}, {"frequency_cm-1": 352, "symmetry": "Eu", "allowed_in": "infrared", "gruneisen_parameter": 0.87, "slope_cm-1_per_GPa": 3.2, "kinetic_energy_and_motion": "O 93%; bends HfO₆ groups"}, {"frequency_cm-1": 356, "symmetry": "Eg", "allowed_in": "Raman", "gruneisen_parameter": 0.91, "slope_cm-1_per_GPa": 3.4, "kinetic_energy_and_motion": "O 99%; bends HfO₆ groups"}, {"frequency_cm-1": 366, "symmetry": "A2g", "allowed_in": "neither Raman nor infrared", "gruneisen_parameter": 0.92, "slope_cm-1_per_GPa": 3.5, "kinetic_energy_and_motion": "O 93%; bends HfO₆ groups"}, {"frequency_cm-1": 386, "symmetry": "Eg", "allowed_in": "Raman", "gruneisen_parameter": 0.83, "slope_cm-1_per_GPa": 3.4, "kinetic_energy_and_motion": "O 99%; bends HfO₆ groups"}, {"frequency_cm-1": 390, "symmetry": "A1u", "allowed_in": "neither Raman nor infrared", "gruneisen_parameter": 0.88, "slope_cm-1_per_GPa": 3.6, "kinetic_energy_and_motion": "O 86%"}, {"frequency_cm-1": 407, "symmetry": "Eu", "allowed_in": "infrared", "gruneisen_parameter": 1.26, "slope_cm-1_per_GPa": 5.4, "kinetic_energy_and_motion": "O 99%; stretches Hf–O antisymmetrically"}, {"frequency_cm-1": 411, "symmetry": "A2u", "allowed_in": "infrared", "gruneisen_parameter": 1.21, "slope_cm-1_per_GPa": 5.2, "kinetic_energy_and_motion": "O 95%; stretches Hf–O antisymmetrically"}, {"frequency_cm-1": 441, "symmetry": "A1g", "allowed_in": "Raman", "gruneisen_parameter": 0.86, "slope_cm-1_per_GPa": 4.0, "kinetic_energy_and_motion": "O 100%; bends HfO₆ groups"}, {"frequency_cm-1": 466, "symmetry": "Eu", "allowed_in": "infrared", "gruneisen_parameter": 1.16, "slope_cm-1_per_GPa": 5.7, "kinetic_energy_and_motion": "O 95%; stretches Hf–O antisymmetrically"}, {"frequency_cm-1": 475, "symmetry": "Eg", "allowed_in": "Raman", "gruneisen_parameter": 1.15, "slope_cm-1_per_GPa": 5.8, "kinetic_energy_and_motion": "O 100%; stretches Hf–O antisymmetrically"}, {"frequency_cm-1": 481, "symmetry": "A1u", "allowed_in": "neither Raman nor infrared", "gruneisen_parameter": 1.09, "slope_cm-1_per_GPa": 5.5, "kinetic_energy_and_motion": "O 100%"}, {"frequency_cm-1": 512, "symmetry": "Eg", "allowed_in": "Raman", "gruneisen_parameter": 0.96, "slope_cm-1_per_GPa": 5.2, "kinetic_energy_and_motion": "O 99%; stretches Hf–O antisymmetrically"}, {"frequency_cm-1": 620, "symmetry": "A2g", "allowed_in": "neither Raman nor infrared", "gruneisen_parameter": 0.72, "slope_cm-1_per_GPa": 4.7, "kinetic_energy_and_motion": "O 99%; stretches Hf–O symmetrically"}, {"frequency_cm-1": 627, "symmetry": "A1g", "allowed_in": "Raman", "gruneisen_parameter": 0.76, "slope_cm-1_per_GPa": 5.0, "kinetic_energy_and_motion": "O 100%; stretches Hf–O symmetrically"}], "bulk_modulus_GPa": 95, "percent_change_of_axes_for_1_percent_of_volume": {"a": 0.39, "c": 0.22}}, "structure": {"cell": {"a": 9.924, "c": 12.12}, "sites": [["Sr", "6a", 0, 0, 0.25], ["Sr", "18e", 0.3572, 0, 0.25], ["Hf", "6b", 0, 0, 0], ["O", "36f", 0.0271, 0.1838, 0.3984]], "relaxed_in": "r²SCAN", "starting_structure": "a calculated one from the Alexandria database"}, "ground_state": {"method": "r²SCAN", "program": "dft", "energy_above_hull_meV_per_atom": 66, "magnetic_order": "none"}, "notes_on_the_results": {"notes": ["A separate calculation of its harmonic spectrum, by frozen waves, found no imaginary mode at its own wavevectors."]}, "run_times": {"this_property": ["r²SCAN relaxation in a fixed cell, 5 runs (22 atoms, 108 k-points): from 8 s (1 step) to 25 s (3 steps) on 16 vCPUs, summing to 70 s.", "r²SCAN DFPT Γ-point phonons with their ground state, 3 runs (22 atoms, 32 k-points): 26 to 94 s each on 16 vCPUs, summing to 2.5 min.", "Together these used 59 vCPU-minutes."]}}